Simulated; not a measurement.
{"formula": "CuHg2AlS4", "space_group": "I-4", "property": "point defect", "of": {"defect": "Cu on Hg's site", "site": ["Hg", "2b", 0, 0, 0.5]}, "method": {"name": "DD-RSH-CAM supercell at one k-point, with the atoms held where r²SCAN left them after a search in PBEsol, and corrected for its size", "program": "VASP 6.6.1, with our DFT code for the band gap and the permittivities, and pydefect 0.10.1 for the correction"}, "notes": ["Those differ slightly, which adds to the error of any difference between the runs, and can by itself fail a check.", "Where Cu has a partly filled d or f shell, its levels are less sure, since its structures and spins come from semilocal functionals, and a hybrid too can misplace such a shell.", "Only the nearest neighbours are listed, so longer bonds may be left out.", "The remaining notes are on the crystal's structure and ground state.", "r²SCAN puts Cu's and Ag's filled d levels too high, so such a compound's gap is typically 0.6 to 1.1 eV too narrow, and can close."], "caution": "Some of these results are doubtful; see the notes after them.", "structure": {"cell": {"a": 5.648, "c": 10.938}, "sites": [["Cu", "2a", 0, 0, 0], ["Hg", "2b", 0, 0, 0.5], ["Hg", "2c", 0, 0.5, 0.25], ["Al", "2d", 0, 0.5, 0.75], ["S", "8g", 0.2057, 0.2531, 0.8745]], "relaxed_in": "r²SCAN", "starting_structure": "a calculated one from the Alexandria database"}, "values": {"host_band_gap_eV": 1.78, "stable_charges": [0, -1], "further_charges_may_be_stable": true, "transition_levels": [{"charges": "0/-1", "above_valence_band_eV": 1.31, "below_conduction_band_eV": 0.46}]}, "ground_state": {"method": "r²SCAN", "program": "our DFT code", "energy_above_hull_meV_per_atom": 16, "magnetic_order": "none"}, "notes_on_the_results": {"notes": ["Charges from +1 to −3 were calculated, in a supercell of 48 atoms whose images lie 10.5 Å apart. There, at one mean-value k-point, away from Γ, VASP relaxed 15 defect structures with PBEsol, and then, with r²SCAN, the best at each charge that the defect held. A relaxation stops, often at its first step in the second functional, once it is predicted to gain under 4 meV more in the first or 8 meV in the second, and that gain is counted. One that runs out of steps may have up to 50 meV left. The size correction (after Kumagai and Oba) uses a static permittivity of 14.1 to 19.0 by axis, from our DFT code's perturbation theory with r²SCAN. That functional gives this crystal a direct gap of only 0.50 eV, so the permittivity is a rough one, from a coarse k-mesh that avoids the points of high symmetry. Of two sites it is on the one that is lowest at a charge of −1, by 0.04 eV in PBEsol. Its other charges were started only there, and on another site its levels may differ.", "VASP then ran DD-RSH-CAM on three of the defect's structures and on the perfect cell, with the atoms held. Those are the states that were stable in r²SCAN or might become so, with any other spin that lay lowest in PBEsol but that neither of the two could hold, and the hybrid hasn't tested any other charge. The valence-band top is the perfect cell's highest level, moved by r²SCAN's step from its k-point to the true top, and the gap of 1.8 eV is DD-RSH-CAM's by our DFT code. These values leave out spin–orbit coupling, which narrows the ground state's gap by 0.03 eV. DD-RSH-CAM's share of exact exchange falls from 100% at short range to 12% at long range, which is the inverse of the crystal's electronic permittivity, and is half way between at 0.4 Å. In our tests DD-RSH-CAM gives Cu₂O its measured gap, but makes those of CuCl, CuBr and CuI 0.5 to 0.8 eV too wide.", "As the Fermi level rises through the gap, the defect's charge goes from 0 to −1. (0/−1) lies 1.31 eV above the valence-band top and 0.46 eV below the conduction-band bottom. No positive state was found to be stable in the gap (but no starting structure put a second hole into the first one's distortion).", "Counting from the valence-band top, the study from r²SCAN's energies, in HSE06's gap of 1.3 eV, has (0/−1) at 0.50 eV. That puts (0/−1) 0.84 eV below HSE06's conduction-band bottom. That study's energy at a charge of 0 isn't plain r²SCAN's, whose self-interaction tends to spread a carrier. The trapped hole's energy is taken from its orbital, as calculated in the same structure without that carrier.", "At a charge of −1, it has 4 S at 2.34 Å, where Hg had 4 S at 2.57 Å. At a charge of 0, with one unpaired electron and 91% of the atoms' spin on one Cu, it has 4 S at 2.34 to 2.38 Å, where Hg had 4 S at 2.57 Å.", "With self-interaction taken out, the study in r²SCAN traps a hole 0.50 eV from the valence-band top, at a charge of 0. Methods can differ by half an eV or more on such a carrier, even on one structure."], "on_the_method": {"known_error": "This sort of defect wasn't checked systematically, but donors' levels deeper than 0.1 eV were 0.4 eV from measured ones on average, and anion vacancies' 0.2 eV."}}, "run_times": {"this_property": ["Our DFT code, r²SCAN DFPT permittivity and Born charges with their ground state (8 atoms, 245 k-points, further k-points of its own for the field's response): 47 s on 16 vCPUs (AMD EPYC).", "Our DFT code, RPA@r²SCAN dielectric matrix at one q-point with its ground state (8 atoms, 4 k-points, 728 empty bands, 150 eV screening cutoff): 7 s on 16 vCPUs (AMD EPYC).", "Our DFT code, DD-RSH-CAM single point (8 atoms, 5×5×5 k-mesh): 55 s on 16 vCPUs (AMD EPYC).", "Our DFT code, DD-RSH-CAM's screened stand-in single point with band energies (8 atoms, 5×5×5 k-mesh, bands at 1 k-point): 63 s on 16 vCPUs (Intel Xeon).", "Our DFT code, r²SCAN single point (8 atoms, 4×4×4 k-mesh): 11 s on 4 vCPUs (Intel Xeon Platinum 8259CL).", "Our DFT code, HSE06 single point with band energies (8 atoms, 5×5×5 k-mesh, bands at 1 k-point): 36 s on 16 vCPUs (AMD EPYC).", "Our DFT code, r²SCAN single point with band energies (8 atoms, 5×5×5 k-mesh, bands at 4 k-points): 7 s on 4 vCPUs (Intel Xeon).", "Our DFT code, r²SCAN DFPT permittivity and Born charges with their ground state (8 atoms, 4×4×4 k-mesh): 10 min on 4 vCPUs (Intel Xeon Platinum 8259CL).", "Our DFT code, r²SCAN DFPT Γ-point phonons with their ground state (8 atoms, 4×4×4 k-mesh): 30 min on 4 vCPUs (Intel Xeon Platinum 8259CL).", "pydefect, finite-size charge corrections, 24 runs: 2 to 4 s each on 4 vCPUs, summing to 59 s.", "Its runs, timed or not, include those on the perfect crystal, and the semilocal search for the defect's structures."]}}